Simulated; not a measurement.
{"formula": "CuInW2O8", "space_group": "C2/c", "property": "point defect", "of": {"defect": "Cu vacancy"}, "method": {"name": "r²SCAN supercell at one k-point, searched from several starting structures in PBEsol, corrected for its size, and set against HSE06's band edges", "program": "VASP 6.6.1, with our DFT code for the band edges and the permittivity, and pydefect 0.10.1 for the correction"}, "notes": ["Charges from +1 to −1 were calculated, in a supercell of 96 atoms whose images lie 9.9 Å apart. There, at one mean-value k-point, away from Γ, VASP relaxed six defect structures with PBEsol, and then, with r²SCAN, the best at each charge that the defect held. A relaxation stops, often at its first step in the second functional, once it is predicted to gain under 4 meV more in the first or 8 meV in the second, and that gain is counted. One that runs out of steps may have up to 50 meV left. The size correction (after Kumagai and Oba) uses a static permittivity of 14 to 22 by axis.", "The remaining notes are on the crystal's structure and ground state.", "r²SCAN puts Cu's and Ag's filled d levels too high, so such a compound's gap is typically 0.8 to 1.5 eV too narrow, and can close."], "structure": {"cell": {"a": 9.583, "b": 11.667, "c": 4.97, "beta": 91.46}, "sites": [["Cu", "4e", 0, 0.1554, 0.25], ["In", "4e", 0, 0.6619, 0.25], ["W", "8f", 0.2412, 0.0883, 0.7474], ["O", "8f", 0.1187, 0.1877, 0.5963], ["O", "8f", 0.1292, 0.3178, 0.1024], ["O", "8f", 0.1454, 0.4474, 0.5618], ["O", "8f", 0.1419, 0.0502, 0.0563]], "relaxed_in": "r²SCAN", "starting_structure": "a measured one from the Crystallography Open Database"}, "values": {"host_band_gap_eV": 1.68, "stable_charges": [0, -1], "transition_levels": [{"charges": "0/-1", "above_valence_band_eV": 0.09, "below_conduction_band_eV": 1.59, "kind": "shallow acceptor"}], "formation_energy_with_fermi_level_at_valence_band_top_eV": {"0": 0.47, "-1": 0.56}, "formation_energy_with_fermi_level_in_mid_gap_eV": -0.29, "growth_for_these_energies": {"favours_the_defect": "most", "chemical_potentials_from_elements_at_0_K_eV": {"Cu": -0.19}, "in_equilibrium_with": ["solid CuO from the Materials Project", "solid WO₃ from the Materials Project", "solid In₂WO₆ (structure by analogy)"]}, "opposite_growth": {"chemical_potentials_from_elements_at_0_K_eV": {"Cu": 0.0}, "in_equilibrium_with": ["elemental Cu"], "adds_to_formation_energy_eV": 0.19}}, "ground_state": {"method": "r²SCAN", "program": "our DFT code", "energy_above_hull_meV_per_atom": 0, "magnetic_order": "none"}, "notes_on_the_results": {"notes": ["Aligned by the mean electrostatic potential, HSE06's valence-band top lies 0.67 eV below r²SCAN's, and its conduction-band bottom 0.21 eV above r²SCAN's, whose gap is 0.80 eV with the supercell's settings. These values leave out spin–orbit coupling, which hardly changes the ground state's gap. Unless it is said below, a deep level stays put while those edges move, so its depth changes by that edge's shift.", "The level (0/−1) is shallow: no deeper state of its hole was found by a search that began in PBEsol, and a hydrogen-like model with a calculated band mass of 2.1 free-electron masses binds it by roughly 0.09 eV.", "At a charge of −1, its 6 nearest O (at first 2.07 to 2.39 Å away) move about 0.1 Å outwards.", "O₂ is taken as no richer than at 1000 K and 1 bar, and all else is at 0 K. With the Fermi level less than 1.13 eV below the conduction-band bottom its energy is below zero, so it would form until it had pushed the Fermi level back."], "on_the_method": {"known_error": "This sort of defect wasn't checked systematically, but donors' levels deeper than 0.1 eV were 0.4 eV from measured ones on average, and anion vacancies' 0.6 eV; formation energies were 0.5 eV off for Schottky and Frenkel pairs, nearly all in halides, and a like calculation of neutral oxygen vacancies was 0.8 eV off."}}, "run_times": {"this_property": ["Our DFT code, r²SCAN single point (24 atoms, 36 k-points): 14 s on 4 vCPUs (AMD EPYC).", "Our DFT code, HSE06 single point with band energies (24 atoms, 54 k-points, bands at 4 k-points): 4.3 min on 16 vCPUs (AMD EPYC).", "Our DFT code, r²SCAN single point with band energies (24 atoms, 90 k-points, bands at 4 k-points): 10 s on 16 vCPUs (AMD EPYC).", "Our DFT code, r²SCAN DFPT Γ-point phonons, permittivity and Born charges with their ground state (24 atoms, 80 k-points, further k-points of its own for the field's response): 4.9 min on 16 vCPUs (AMD EPYC).", "pydefect, finite-size charge corrections, 5 runs: 2 to 3 s each on 4 vCPUs, summing to 11 s.", "Its runs, timed or not, include those on the perfect crystal, and any on an element, but not those behind its hull of competing phases."]}}